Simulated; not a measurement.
{"formula": "CaCuSi", "space_group": "P6_3/mmc", "property": "a calculation that gave no result", "of": {"calculation": "magnetocrystalline anisotropy", "settings": {"functional": "r2SCAN", "self-consistent": false}}, "method": {"name": "magnetocrystalline anisotropy, for the crystal as relaxed in r²SCAN", "program": "dft"}, "caution": "The crystal's structure or ground state is in some doubt; see the notes after the results.", "structure": {"cell": {"a": 4.018, "c": 8.618}, "sites": [["Ca", "2a", 0, 0, 0], ["Cu", "2c", "1/3", "2/3", 0.25], ["Si", "2d", "1/3", "2/3", 0.75]], "relaxed_in": "r²SCAN", "starting_structure": "a calculated one from the Alexandria database"}, "ground_state": {"method": "r²SCAN", "program": "dft", "energy_above_hull_meV_per_atom": 12, "magnetic_order": "ferromagnetic", "kind_of_order_is_decided_in_this_method": false}, "notes_on_the_results": {"notes": ["The anisotropy is not settled, since the spins' response to spin–orbit coupling could not be solved.", "The remaining notes are on the crystal's structure and ground state.", "Another structure of this formula, one built by analogy with a form of CaCuSn, in space group Imm2, lies 10 meV per atom below the crystal.", "DFT often gives a metal weak moments that the real one lacks, so this one's may not be real."]}, "run_times": {"this_calculation": ["r²SCAN single point with force-theorem magnetic anisotropy, stopped by an error (6 atoms, 405 k-points, spin-polarised): 17 s on 16 vCPUs (Intel Xeon)."]}}